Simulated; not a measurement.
{"formula": "YbCmO4", "space_group": "R-3m", "property": "plasma frequency and Fermi velocity", "method": {"name": "r²SCAN", "program": "The DFT code and BoltzTraP2 26.3.1", "known_error": "In our tests on 28 metals, its plasma frequencies missed the measured ones by 13% in the median and were mostly too high, most of all in the magnets Fe and FeSn, at 1.7 and 2.6 times the measured."}, "notes": ["BoltzTraP2 interpolated the bands from 2128 irreducible k-points. The sums over the Fermi surface are at 300 K, without spin–orbit coupling. The plasma frequency is Drude's, unscreened. All electrons are taken to have one mean free path λ, which isn't calculated. Correlations that make electrons heavier are left out.", "In reality an actinide's 5f bands are much changed by spin–orbit coupling and by correlation, which are left out, so these figures are only a rough guide wherever those bands reach the Fermi level.", "These are the figures of the magnetic order that is given, and can change much with that order.", "The remaining notes are on the crystal's structure and ground state.", "Nearly all the compounds of Cm from which the hull is built are copies of like elements' compounds, so a missing competing phase is likelier than usual.", "r²SCAN binds trivalent Yb too weakly, by about 0.6 eV for each Yb atom beyond its usual error, and divalent YbCl₂ by 0.4, in our tests against measurement. It also puts Yb's filled 4f levels too high, which narrows the gap of a compound of divalent Yb or closes it.", "r²SCAN can give a metal moments that are too large, or that the real one lacks, and can choose the wrong order."], "caution": "The crystal's structure or ground state is in some doubt; see the notes after the results.", "values": {"plasma_frequency_eV": 1.85, "rms_fermi_velocity_1e5_m_per_s": 1.54, "resistivity_times_mean_free_path_1e-16_ohm_m2": 24.0, "lowest_plasma_frequency_eV": 1.37, "highest_plasma_frequency_eV": 2.05, "resistivity_times_mean_free_path_along_best_axis_1e-16_ohm_m2": 19.8, "resistivity_times_mean_free_path_along_worst_axis_1e-16_ohm_m2": 41.1, "spin_polarisation_of_current_percent": 100}, "structure": {"cell": {"a": 3.805, "c": 17.958}, "sites": [["Yb", "3a", 0, 0, 0], ["Cm", "3b", 0, 0, 0.5], ["O", "6c", 0, 0, 0.1269], ["O", "6c", 0, 0, 0.3767]], "relaxed_in": "r²SCAN", "starting_structure": "a guess, made by putting other elements into another crystal's structure, with its cell estimated from like compounds, by learned potentials and a fit to DFT's volumes"}, "ground_state": {"method": "r²SCAN", "program": "dft", "energy_above_hull_meV_per_atom": 64, "magnetic_order": "ferrimagnetic"}, "notes_on_the_results": {"notes": ["The plasma frequency is 2.05 eV in the ab plane and 1.37 along c, with a root mean square of 1.85.", "The resistivity times λ is 19.8 × 10⁻¹⁶ Ω m² in the ab plane and 41.1 along c, with a harmonic mean of 24.0.", "The mean plasma frequency is 1.85 eV for the majority spin and 0.00 eV for the minority spin, which add in squares. In these sums the two spins have 0.69 and 0.00 states per eV and atom. With one relaxation time, the current's spin polarisation is 100%, in favour of the majority spin.", "The remaining notes are on the crystal's structure and ground state.", "One compound that might be among its lowest competing phases, Yb₆Cm₃O₁₇ (structure by analogy, space group C2, with 26 atoms in its primitive cell), went uncalculated, so the energy above the hull may be too low.", "With an open 4f shell on Yb, the crystal may really have a gap: in our tests r²SCAN left none in NaYbS₂, to which HSE06 gave 2.2 eV."]}, "run_times": {"this_property": ["r²SCAN single point with band energies, 10 runs (6 atoms, 1,323 k-points, spin-polarised): from 31 s (bands at 132 k-points) to 50 s (bands at 709 k-points) on 16 vCPUs (Intel Xeon), summing to 6.9 min.", "BoltzTraP2, band interpolation and Boltzmann transport, 4 runs (6 atoms): from 5 s (6 bands, 132 irreducible k-points) to 26 s (7 bands, 2,128 irreducible k-points) on 4 vCPUs (Intel Xeon), summing to 48 s.", "Together these used 1.9 vCPU-hours."]}}